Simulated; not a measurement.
{"formula": "Sr2AuRhO6", "space_group": "C2/m", "property": "refractive index and optical absorption", "method": {"name": "r²SCAN by independent particles, moved to HSE06's gap, without excitons, local fields, phonons or spin–orbit coupling", "program": "dft", "known_error": "We have no test on magnets, and in our tests on 54 other crystals with direct gaps over 1.2 eV, it missed the refractive index measured below the gap by 3% on average."}, "notes": ["Spin–orbit coupling, which is left out, may change the gap and this spectrum.", "The onsets share the error of HSE06's gap. In our one test on a magnet of a 4d or 5d metal HSE06's gap was about 2 eV wider than the measured one, and in 44 magnetic insulators of 3d metals it missed by 0.7 eV on average.", "The remaining notes are on the crystal's structure and ground state.", "The magnetic orders were compared without spin–orbit coupling, which is strong on Rh, and can change which is lowest.", "r²SCAN can choose the wrong magnetic order, or give one to a crystal that really has none."], "caution": "Some of these results are doubtful; see the notes after them.", "structure": {"cell": {"a": 10.674, "b": 5.41, "c": 5.145, "beta": 111.67}, "sites": [["Sr", "4i", 0.2313, 0, 0.7111], ["Au", "2a", 0, 0, 0], ["Rh", "2d", 0, 0.5, 0.5], ["O", "4i", 0.3273, 0, 0.2266], ["O", "8j", 0.0773, 0.2467, 0.3068]], "relaxed_in": "r²SCAN", "starting_structure": "a calculated one from the Alexandria database"}, "values": {"refractive_index_at_long_wavelengths": 2.56, "electronic_permittivity": 6.53, "refractive_index_at_589_nm": 2.79, "refractive_index_at_589_nm_by_polarisation": {"at 31° from c": 2.35, "along b": 2.56, "at 53° from a": 3.35}, "birefringence_at_long_wavelengths": 0.469, "birefringence_at_589_nm": 1.004, "abbe_number": null, "onset_of_direct_absorption_at_1_per_μm_eV": 1.77, "onset_above_band_gap_eV": 0.11, "onset_of_direct_absorption_at_10_per_μm_eV": 2.72, "direct_absorption_at_589_nm_per_μm": 3.8, "efficiency_of_an_ideal_solar_cell_0.5_μm_thick_by_direct_absorption_percent": 25.7}, "ground_state": {"method": "r²SCAN", "program": "dft", "energy_above_hull_meV_per_atom": 60, "magnetic_order": "antiferromagnetic", "kind_of_order_is_decided_in_this_method": false}, "notes_on_the_results": {"notes": ["Every transition is moved up by 1.36 eV, which makes the least direct gap 1.74 eV, as in HSE06. The band gap in HSE06 is 1.66 eV, and without phonons nothing is absorbed between the two.", "The transition across r²SCAN's least direct gap is forbidden or nearly so: its Kane energy 2|p|²/m is under 0.01 eV. No transition at that point up to 3.0 eV higher has a mean Kane energy of 1 eV.", "Some polarisation reaches 1 per μm at 1.75 eV, and at 2.12 eV all of them do, a spread of 0.37 eV. The first polarisation lies along b and the last at 14° from a, 90° apart.", "Up to 9 eV, the mean ε₂, smoothed by 0.1 eV, has peaks of 1.6 at 2.0 eV, 8.2 at 3.7 eV, 6.5 at 4.8 eV and 4.4 at 7.5 eV.", "Light of 589 nm lies above the direct gap, so the index there is the real part of a complex one, which we haven't tested and which can change fast with the wavelength. The mean index doesn't rise from 656 nm to 486, where it is 2.97 and 2.95, so it has no Abbe number.", "Sunlight (AM1.5G) offers 23.9 mA/cm² above the band gap of 1.66 eV, of which a film 500 nm thick on a mirror, with no reflection at its front, absorbs 20.6 by direct transitions. With only the radiative loss of a perfect absorber with that gap, a film's efficiency would be 25.7%. That is as uncertain as the absorption near the edge.", "The shift exceeds the gap that it corrects, so the strength of the absorption near the edge is uncertain. Where that absorption is strong, the index is uncertain too, even at long wavelengths. In a magnet one shift for all transitions is crude, and those within an ion's own shell, which colour many such crystals, are missing. If p, d or f levels of Au form a band edge, spin–orbit coupling mixes them, which can brighten a weak or forbidden transition, though not one that parity forbids, and can shrink the spread between polarisations.", "HSE06 can hold up moments and open a false gap in a compound of a 4d or 5d metal that is really a metal, as many ruthenates and molybdates are.", "The remaining notes are on the crystal's structure and ground state.", "The magnetic order is undecided, since the lowest states are too close to rank with confidence.", "The gap depends on the order: in r²SCAN and on the same k-points, another state, with a net moment of 2.0 μB per formula unit, has a gap that is 0.11 eV narrower.", "Without a U, the gap in r²SCAN of a compound with moments on an open d shell can be several times too narrow."]}, "run_times": {"this_property": ["HSE06 single point with band energies (20 atoms, 24 k-points, bands at 7 k-points, spin-polarised): 39 s on 16 vCPUs (AMD EPYC).", "r²SCAN single point with independent-particle optics (20 atoms, 150 k-points, 75-point k-mesh for the optics, 182 bands, k·p interpolation between the k-points, spin-polarised): 57 s on 16 vCPUs (AMD EPYC).", "r²SCAN single point with independent-particle optics (20 atoms, 150 k-points, 1 k-point for the optics, 54 empty bands, spin-polarised): 49 s on 16 vCPUs (AMD EPYC).", "Together these used 39 vCPU-minutes."]}}